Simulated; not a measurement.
{"formula": "GeI2", "space_group": "P-3m1", "property": "the gap in a hybrid whose share of exact exchange follows the crystal's screening", "method": {"name": "a dielectric-dependent hybrid, starting from the crystal as relaxed in r²SCAN+rVV10", "program": "dft", "run_in": "DD-r²SCANH with spin–orbit coupling", "in_general": "DD-r²SCANH is r²SCAN with a share 1/ε∞ of exact exchange at every range. Elements beyond Ni bring spin–orbit coupling, except beside some lanthanides. Zero-point motion, narrowing wide gaps by up to 1 eV, is omitted. Allowing for both, over 39 solids (Riemelmoser et al., 2026, Nat. Commun. 17, 8323) its mean error was 0.1 eV for gaps under 4.5 eV and 0.4 above. HSE06 rivals it only below 2 eV. The DFT code gives the permittivity and the levels, and our own scripts find the band edges among them.", "caveats": ["This hybrid has no fitted number, but its authors chose r²SCAN as its base by agreement with measured band gaps, and this crystal may have been among those compared."]}, "caution": "Some of these results are doubtful; see the notes after them.", "values": {"band_gap_by_DD-r²SCANH_in_eV": 2.69, "excess_of_the_least_direct_gap_over_the_band_gap_by_DD-r²SCANH_in_eV": 0, "electronic_permittivity_by_r²SCAN": 7.36}, "structure": {"cell": {"a": 4.223, "c": 6.895}, "sites": [["Ge", "1a", 0, 0, 0], ["I", "2d", "1/3", "2/3", 0.2534]], "relaxed_in": "r²SCAN+rVV10", "starting_structure": "a calculated one from the Materials Cloud three-dimensional crystals database, as copied in the data set Massive Atomic Diversity"}, "notes_on_the_results": {"notes": ["The DFT code calculated the crystal as relaxed in r²SCAN+rVV10, with no atom moved, in the dielectric-dependent hybrid DD-r²SCANH, which here is r²SCAN with 13.6% exact exchange at every range.", "That share is the inverse of the electronic permittivity, which by perturbation theory in r²SCAN is 7.36, the mean of the principal values 5.31, 8.38 and 8.38. One share is a rough description of screening that differs so much by direction.", "Band gap in DD-r²SCANH, with spin–orbit coupling: 2.69 eV, direct, at A. Without the coupling the band gap is 2.85 eV, and indirect."]}, "run_times": {"this_calculation": ["r²SCAN DFPT permittivity and Born charges with their ground state (3 atoms, 196 k-points, further k-points of its own for the field's response): 13 s on 4 vCPUs (AMD EPYC).", "r²SCAN-based global hybrid single point with band energies (3 atoms, 144 k-points, bands at 3 k-points): 16 s on 16 vCPUs (AMD EPYC).", "r²SCAN+SOC single point with band energies (3 atoms, 75 k-points, with a search for the band edges over many further k-points): 5 s on 4 vCPUs (AMD EPYC).", "r²SCAN-based global hybrid+SOC single point with band energies (3 atoms, 144 k-points, bands at 2 k-points): 79 s on 16 vCPUs (AMD EPYC).", "Together these used 27 vCPU-minutes."]}}